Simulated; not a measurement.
{"formula": "CaTmAgTe3", "space_group": "P2_1/m", "property": "band gap", "method": {"name": "HSE06, without phonons or spin–orbit coupling, but for the values that name the coupling", "program": "our DFT code", "known_error": "In our tests on 80 compounds of Cu or Ag, HSE06 missed the measured gap by 0.35 eV on average, and was usually too narrow."}, "notes": ["HSE06's band edges were sought on its k-mesh, at points where the ground state's bands lie at or near their edges, and where its own levels pointed to a narrower gap. So a place that symmetry doesn't fix is usually taken from those bands, and is only rough.", "Real 4f levels can lie within the gap, and absorb light below it.", "Coordinates of k are in the reciprocal axes of the conventional cell.", "The remaining notes are on the crystal's structure and ground state.", "Tm is calculated as trivalent, with its 4f electrons held in the core, so their moment and levels are left out. Its PAW file is pslibrary's, regenerated with an added f projector that was set by agreement with VASP.", "Tm's empty 4f level may really lie below the conduction band, and narrow the gap.", "The ground state's values with spin–orbit coupling are our DFT code's without it, plus the changes that VASP finds in r²SCAN, since our DFT code can't add it with our PAW files that hold 4f electrons in the core."], "caution": "The crystal's structure or ground state is in some doubt; see the notes after the results.", "structure": {"cell": {"a": 8.363, "b": 4.262, "c": 10.077, "beta": 103.76}, "sites": [["Ag", "2e", 0.0833, 0.25, 0.0837], ["Ca", "2e", 0.212, 0.25, 0.7746], ["Tm", "2e", 0.6817, 0.25, 0.6708], ["Te", "2e", 0.0731, 0.25, 0.3575], ["Te", "2e", 0.5813, 0.25, 0.3551], ["Te", "2e", 0.7178, 0.25, 0.9768]], "relaxed_in": "r²SCAN+rVV10", "starting_structure": "a calculated one from the Alexandria database"}, "values": {"band_gap_eV": 1.18, "gap_type": "indirect", "valence_top_at": "Γ", "conduction_bottom_at": "zone-boundary point k = (0, 0, 0.5)", "least_direct_gap_eV": 1.3, "least_direct_gap_at": "near k = (0.01, 0, 0.33)", "band_gap_with_spin_orbit_eV": 1.03, "least_direct_gap_with_spin_orbit_eV": 1.19}, "ground_state": {"method": "r²SCAN+rVV10", "program": "our DFT code", "energy_above_hull_meV_per_atom": 5, "band_gap_eV": 0.83, "band_gap_with_spin_orbit_eV": 0.67, "magnetic_order_without_4f_moments": "none"}, "notes_on_the_results": {"notes": ["The gap with spin–orbit coupling is HSE06's, less the 0.15 eV that the coupling takes from the gap in VASP's r²SCAN on this structure. That is only an estimate, and may be too wide, since VASP's band edges weren't searched for. The least direct gap with it is estimated in the same way. The coupling can't be added in our DFT code, since our PAW files with 4f electrons in the core are only scalar-relativistic.", "The remaining notes are on the crystal's structure and ground state.", "The ground state's band edges weren't searched for again with spin–orbit coupling, so its gap with that may be too wide."]}, "run_times": {"this_property": ["Our DFT code, HSE06 single point with band energies (12 atoms, 48 k-points, bands at 3 k-points): 2.5 min on 16 vCPUs (AMD EPYC).", "Our DFT code, HSE06 single point (12 atoms, 48 k-points): 4.6 min on 16 vCPUs (Intel Xeon).", "Together these used 1.9 vCPU-hours."]}}